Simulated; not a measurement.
{"formula": "BaTe", "space_group": "Fm-3m", "property": "point defect", "of": {"defect": "Ba vacancy"}, "method": {"name": "r²SCAN+rVV10 supercell at one k-point, searched from several starting structures in PBEsol, corrected for its size, and set against HSE06's band edges", "program": "VASP 6.6.1, with our DFT code for the band edges and the permittivity, and pydefect 0.10.1 for the correction", "known_error": "This sort of defect wasn't checked systematically, but donors' levels deeper than 0.1 eV were 0.4 eV from measured ones on average, and anion vacancies' 0.6 eV, and localised holes were up to 0.8 eV too deep; formation energies were 0.5 eV off for Schottky and Frenkel pairs, nearly all in halides, and a like calculation of neutral oxygen vacancies was 0.8 eV off."}, "notes": ["Charges from +4 to −2 were calculated, in a supercell of 54 atoms whose images lie 14.9 Å apart. There, at one mean-value k-point, away from Γ, VASP relaxed 23 defect structures with PBEsol, and then, with r²SCAN+rVV10, the best at each charge that the defect held. A relaxation stops, often at its first step in the second functional, once it is predicted to gain under 4 meV more in the first or 8 meV in the second, and that gain is counted. One that runs out of steps may have up to 50 meV left. The size correction (after Kumagai and Oba) uses a static permittivity of 11.1.", "At a charge of 0 or above, the vacancy's holes can bond the anions around it in many ways. So further starting structures brought those anions together, or moved one towards the empty site. The most promising new structures, if any, were also relaxed in r²SCAN+rVV10, and count where it finds them clearly lower. A still lower one isn't ruled out.", "The remaining notes are on the crystal's structure and ground state.", "The gap in r²SCAN+rVV10 is typically 20 to 30% too narrow, by our tests.", "With spin–orbit coupling a gap in r²SCAN+rVV10 is usually too narrow, so it needn't be nearer the real one than the gap without."], "caution": "Some of these results are doubtful; see the notes after them.", "values": {"host_band_gap_eV": 2.3, "stable_charges": null, "transition_levels": [{"charges": "0/-1", "above_valence_band_eV": null, "below_conduction_band_eV": null}, {"charges": "-1/-2", "above_valence_band_eV": 0.77, "below_conduction_band_eV": 1.54, "kind": "hole localised at the defect"}], "formation_energy_with_fermi_level_at_valence_band_top_eV": {"0": null, "-1": 3.08, "-2": 3.84}, "formation_energy_with_fermi_level_in_mid_gap_eV": 1.54, "growth_for_these_energies": {"favours_the_defect": "most", "chemical_potentials_from_elements_at_0_K_eV": {"Ba": -4.16}, "in_equilibrium_with": ["solid BaTe₂ from the Materials Project"]}, "opposite_growth": {"chemical_potentials_from_elements_at_0_K_eV": {"Ba": 0.0}, "in_equilibrium_with": ["elemental Ba"], "adds_to_formation_energy_eV": 4.16}, "unpaired_electrons": {"-1": 1, "-2": 0}}, "structure": {"cell": {"a": 7.016}, "sites": [["Ba", "4a", 0, 0, 0], ["Te", "4b", 0.5, 0.5, 0.5]], "relaxed_in": "r²SCAN+rVV10", "starting_structure": "a measured one from the Crystallography Open Database"}, "ground_state": {"method": "r²SCAN+rVV10", "program": "our DFT code", "energy_above_hull_meV_per_atom": 0, "magnetic_order": "none"}, "notes_on_the_results": {"notes": ["Aligned by the mean electrostatic potential, HSE06's valence-band top lies 0.26 eV below r²SCAN+rVV10's, and its conduction-band bottom 0.21 eV above r²SCAN+rVV10's, whose gap is 1.84 eV with the supercell's settings. These values leave out spin–orbit coupling, which narrows the ground state's gap by 0.26 eV. Unless it is said below, a deep level stays put while those edges move, so its depth changes by that edge's shift.", "The level (0/−1) isn't given: a further hole may well be held like the one before it, but this method can't show how deeply. At the level (−1/−2) the hole is localised on a single Te (one with 5 Ba neighbours). Its energy is taken from the orbital that it empties, in the distorted cell with that orbital filled, since r²SCAN would spread it out, and moves with the valence-band top from r²SCAN to HSE06.", "At a charge of −2, its 6 nearest Te (at first 3.51 Å away) move about 0.1 Å outwards. At a charge of +2, one Te atom nearby moves 3.1 Å, into the empty site, and then has 4 Te at 3.15 Å. At a charge of −1 the defect has the localised hole. 50% of its orbital is on one Te, with 24% in all on three more Te, up to 7.1 Å away. The first Te's 5 bonds to Ba, of 3.42 to 3.45 Å, lengthen by between 0.08 and 0.13 Å.", "At a charge of +4 it or the atoms near it can rearrange, but the best such structure that was found misses being stable by 0.34 eV where it comes nearest: one Te atom nearby moves 3.9 Å, into the empty site, and then has 5 Te at 2.82 to 3.10 Å.", "The following capture's numbers are only for information, and aren't settled, since the energy of one of its two charges isn't. At a charge of +2 the defect can capture an electron from the conduction-band bottom, which frees 1.49 eV. The atoms then move, by 14.3 amu^½ Å in mass-weighted distance, and give 0.90 eV to phonons, so the emission peaks at 0.58 eV. Of that relaxation, 0.16 eV is the correction for the cell's size, mostly for the ions' polarisation beyond it. The motion and its forces are only those within the cell. By the forces that set off that motion, the phonons' mean energy is 7 meV, and so the Huang–Rhys factor is 124. That makes the band 0.19 eV wide at half its height in the cold, and 0.51 eV at 300 K. The two states' parabolas cross 0.09 eV up, which is the classical barrier to capture without light. Any error in HSE06's gap passes into these energies. This capture is at the level (+2/+1), 0.82 eV above the valence-band top and 1.49 eV below the conduction-band bottom. That isn't among the levels above, since the state at a charge of +1 misses being stable by 0.37 eV where it comes nearest. In that state, with one unpaired electron and 51% of the atoms' spin on one Te, one Te atom nearby moves 2.7 Å towards the site, and then has 1 Te at 2.77 Å.", "These further numbers aren't settled. By r²SCAN+rVV10's own states, at +4, +3, +2, +1, 0, −1 and −2, without the trapped one, the metastable (0/−1) lies 0.39 eV above the valence-band top, and (+2/−2) lies 0.52 eV above the valence-band top. A carrier in a wide orbital is counted from its band edge there, and moves with it from r²SCAN to HSE06. The energy of so spread a hole depends on the cell. At its one k-point, the perfect crystal's highest filled level lies 0.13 eV below the valence-band top.", "Whether a charge more positive than 0 is stable isn't known, since that turns on an energy that this method can't give.", "These numbers aren't settled, and are only for information. The charges that came out stable are +2, −1 and −2. With the Fermi level at the valence-band top, the formation energy came out at 2.09 eV at a charge of +4, 1.83 eV at +3, 1.75 eV at +2, 2.57 eV at +1 and 3.00 eV or less at 0. A bound isn't a run's energy, but that of the next charge with a weakly bound carrier added. Counted from the valence-band top, the runs put the level (+2/−1) at 0.44 eV.", "With the Fermi level less than 0.38 eV below the conduction-band bottom its energy is below zero, so it would form until it had pushed the Fermi level back.", "At a charge of +2 it has in effect become Te on Ba's site beside a vacancy of Te. No barrier to that change was calculated, so a plain vacancy may persist, with other levels. Only the nearest neighbours are listed, so longer bonds may be left out."]}, "run_times": {"this_property": ["Our DFT code, r²SCAN single point, 2 runs (2 atoms): 5 s (5×5×5 k-mesh) and 5 s (432 k-points) on 4 vCPUs (AMD EPYC).", "Our DFT code, r²SCAN single point with band energies, 4 runs (2 atoms): from 3 s (5×5×5 k-mesh, bands at 12 k-points) to 5 s (6×6×6 k-mesh, bands at 4 k-points) on 4 vCPUs, summing to 16 s.", "Our DFT code, HSE06 single point with band energies (2 atoms, 5×5×5 k-mesh, bands at 1 k-point): 9 s on 16 vCPUs (AMD EPYC).", "Our DFT code, r²SCAN DFPT Γ-point phonons, permittivity and Born charges with their ground state (2 atoms, 6×6×6 k-mesh, further k-points of its own for the field's response): 11 s on 4 vCPUs (Intel Xeon 6975P-C).", "pydefect, finite-size charge corrections, 30 runs: 2 to 4 s each on 4 vCPUs, summing to 80 s.", "Its runs, timed or not, include those on the perfect crystal, and any on an element, but not those behind its hull of competing phases."]}}